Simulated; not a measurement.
{"formula": "C16H13ClO2", "space_group": "P2_1", "property": "electric field gradients and quadrupole couplings", "method": {"name": "r²SCAN+rVV10", "program": "dft", "known_error": "In our tests on 74 crystals, 83 quadrupole couplings of various elements lay typically 10% from the measured ones, and within 25% four times in five, though small ones can be far off."}, "notes": ["The gradients are for atoms at rest. Vzz is the tensor's principal value of largest size. A coupling is the size of eQVzz/h, for the isotope's tabulated quadrupole moment Q (Stone, IAEA, INDC(NDS)-0833, 2021). A site's number counts its element's sites in the structure's order.", "Our tests had no ²H. Where water or a CH₃, NH₃ or NH₄ group turns, a measured coupling is an average, and can be far smaller.", "The remaining notes are on the crystal's structure and ground state.", "In a crystal of molecules, the gap in r²SCAN+rVV10 was typically 35 to 45% narrower than by G₀W₀ in our tests."], "structure": {"cell": {"a": 10.246, "b": 3.765, "c": 16.68, "beta": 107.15}, "sites": [["C", "2a", 0.0057, 0.0103, 0.2502], ["C", "2a", 0.1087, 1, 0.4063], ["C", "2a", 0.1159, 0.3663, 0.7537], ["C", "2a", 0.114, 0.0968, 0.3261], ["C", "2a", 0.1312, 0.5619, 0.0683], ["C", "2a", 0.2153, 0.2716, 0.8346], ["C", "2a", 0.2186, 0.0763, 0.4752], ["C", "2a", 0.2305, 0.271, 0.3184], ["C", "2a", 0.3348, 0.2488, 0.4681], ["C", "2a", 0.3395, 0.3446, 0.3886], ["C", "2a", 0.3592, 0.2257, 0.8367], ["C", "2a", 0.3613, 0.6917, 0.1461], ["C", "2a", 0.4104, 0.3483, 0.7724], ["C", "2a", 0.4106, 0.5551, 0.0826], ["C", "2a", 0.4509, 0.0756, 0.9079], ["C", "2a", 0.4519, 0.8315, 0.2192], ["H", "2a", 0.027, 0.0673, 0.1913], ["H", "2a", 0.0219, 0.8583, 0.415], ["H", "2a", 0.0314, 0.6076, 0.0772], ["H", "2a", 0.1435, 0.3144, 0.6969], ["H", "2a", 0.1395, 0.6965, 0.012], ["H", "2a", 0.1488, 0.2785, 0.0626], ["H", "2a", 0.234, 0.3497, 0.2566], ["H", "2a", 0.3434, 0.4695, 0.7165], ["H", "2a", 0.3419, 0.4386, 0.0265], ["H", "2a", 0.4185, 0.3091, 0.5235], ["H", "2a", 0.4292, 0.4776, 0.3812], ["H", "2a", 0.4111, 0.9752, 0.9569], ["H", "2a", 0.4111, 0.9346, 0.2675], ["O", "2a", 0.1795, 0.234, 0.8986], ["O", "2a", 0.2278, 0.7025, 0.1421], ["Cl", "2a", 0.2139, 0.9402, 0.5742]], "relaxed_in": "r²SCAN+rVV10", "starting_structure": "a measured one from the Crystallography Open Database"}, "values": {"sites": {"C1": {"Vzz_1e21_V_per_m2": 3.78, "asymmetry": 0.39}, "C2": {"Vzz_1e21_V_per_m2": 2.49, "asymmetry": 0.18}, "C3": {"Vzz_1e21_V_per_m2": 2.45, "asymmetry": 0.43}, "C4": {"Vzz_1e21_V_per_m2": 2.81, "asymmetry": 0.26}, "C5": {"Vzz_1e21_V_per_m2": 4.88, "asymmetry": 0.13}, "C6": {"Vzz_1e21_V_per_m2": 4.46, "asymmetry": 0.2}, "C7": {"Vzz_1e21_V_per_m2": -3.63, "asymmetry": 0.75}, "C8": {"Vzz_1e21_V_per_m2": 3.14, "asymmetry": 0.08}, "C9": {"Vzz_1e21_V_per_m2": 2.46, "asymmetry": 0.3}, "C10": {"Vzz_1e21_V_per_m2": 2.93, "asymmetry": 0.17}, "C11": {"Vzz_1e21_V_per_m2": 1.93, "asymmetry": 0.36}, "C12": {"Vzz_1e21_V_per_m2": -3.79, "asymmetry": 0.08}, "C13": {"Vzz_1e21_V_per_m2": 3.28, "asymmetry": 0.11}, "C14": {"Vzz_1e21_V_per_m2": 2.22, "asymmetry": 0.34}, "C15": {"Vzz_1e21_V_per_m2": 3.61, "asymmetry": 0.06}, "C16": {"Vzz_1e21_V_per_m2": 2.0, "asymmetry": 0.36}, "H1": {"Vzz_1e21_V_per_m2": 2.78, "asymmetry": 0.05, "isotope": "2H", "quadrupole_coupling_size_MHz": 0.192, "highest_NQR_line_MHz": 0.147}, "H2": {"Vzz_1e21_V_per_m2": 2.85, "asymmetry": 0.08, "isotope": "2H", "quadrupole_coupling_size_MHz": 0.197, "highest_NQR_line_MHz": 0.152}, "H3": {"Vzz_1e21_V_per_m2": 2.61, "asymmetry": 0.1, "isotope": "2H", "quadrupole_coupling_size_MHz": 0.18, "highest_NQR_line_MHz": 0.14}, "H4": {"Vzz_1e21_V_per_m2": 2.87, "asymmetry": 0.07, "isotope": "2H", "quadrupole_coupling_size_MHz": 0.199, "highest_NQR_line_MHz": 0.153}, "H5": {"Vzz_1e21_V_per_m2": 2.64, "asymmetry": 0.09, "isotope": "2H", "quadrupole_coupling_size_MHz": 0.182, "highest_NQR_line_MHz": 0.141}, "H6": {"Vzz_1e21_V_per_m2": 2.74, "asymmetry": 0.09, "isotope": "2H", "quadrupole_coupling_size_MHz": 0.189, "highest_NQR_line_MHz": 0.146}, "H7": {"Vzz_1e21_V_per_m2": 2.79, "asymmetry": 0.07, "isotope": "2H", "quadrupole_coupling_size_MHz": 0.193, "highest_NQR_line_MHz": 0.148}, "H8": {"Vzz_1e21_V_per_m2": 2.9, "asymmetry": 0.07, "isotope": "2H", "quadrupole_coupling_size_MHz": 0.201, "highest_NQR_line_MHz": 0.154}, "H9": {"Vzz_1e21_V_per_m2": 2.74, "asymmetry": 0.09, "isotope": "2H", "quadrupole_coupling_size_MHz": 0.189, "highest_NQR_line_MHz": 0.146}, "H10": {"Vzz_1e21_V_per_m2": 2.9, "asymmetry": 0.06, "isotope": "2H", "quadrupole_coupling_size_MHz": 0.2, "highest_NQR_line_MHz": 0.153}, "H11": {"Vzz_1e21_V_per_m2": 2.88, "asymmetry": 0.06, "isotope": "2H", "quadrupole_coupling_size_MHz": 0.199, "highest_NQR_line_MHz": 0.152}, "H12": {"Vzz_1e21_V_per_m2": 2.84, "asymmetry": 0.03, "isotope": "2H", "quadrupole_coupling_size_MHz": 0.196, "highest_NQR_line_MHz": 0.149}, "H13": {"Vzz_1e21_V_per_m2": 2.9, "asymmetry": 0.07, "isotope": "2H", "quadrupole_coupling_size_MHz": 0.2, "highest_NQR_line_MHz": 0.154}, "O1": {"Vzz_1e21_V_per_m2": -16.9, "asymmetry": 0.08, "isotope": "17O", "quadrupole_coupling_size_MHz": 10.5, "highest_NQR_line_MHz": 3.13}, "O2": {"Vzz_1e21_V_per_m2": 16.7, "asymmetry": 0.6, "isotope": "17O", "quadrupole_coupling_size_MHz": 10.4, "highest_NQR_line_MHz": 2.93}, "Cl": {"Vzz_1e21_V_per_m2": 34.5, "asymmetry": 0.11, "Vzz_axis": "towards a neighbouring C", "isotope": "35Cl", "quadrupole_coupling_size_MHz": 68.1, "highest_NQR_line_MHz": 34.1}}}, "ground_state": {"method": "r²SCAN+rVV10", "program": "dft", "energy_above_hull_meV_per_atom": 221, "magnetic_order": "none"}, "notes_on_the_results": {"notes": ["Among the atoms of Cl, Vzz lies along 2 different directions.", "By Löwdin's projections, Cl's p orbital along the axis of Vzz holds 1.28 electrons, and the two across it 1.94 each on average. These counts move charge from anions to cations, so they compare only between sites with like neighbours, and to about 0.03 electron. In our tests such counts followed large changes of a gradient, but not always those of about 10%.", "The remaining notes are on the crystal's structure and ground state.", "Its volume ends 5% smaller than in the measured structure from which it began. The calculation leaves out thermal and zero-point expansion."]}, "run_times": {"this_property": ["r²SCAN+rVV10 single point with electric field gradients (64 atoms, 60 k-points): 32 s on 16 vCPUs (Intel Xeon).", "r²SCAN+rVV10 single point (64 atoms, 60 k-points): 39 s on 16 vCPUs (AMD EPYC).", "Together these used 19 vCPU-minutes."]}}